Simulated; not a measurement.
{"material": "amorphous SiO₂/largely crystalline HfO₂ with an oxide layer of 75% Sn and 25% La", "family": "dipole layers between amorphous silica and largely crystalline hafnia", "design": {"dopant": "Sn", "codopant": "La", "share": 25}, "added_cations_1e14_per_cm2": {"La": 1.81, "Sn": 5.44}, "method": "Learned potentials made this structure. NEP89 quenched the two films, and PET-MAD relaxed them, and then, with every mass set to 25 u, melted the middle of the stack at 5000 K, held it at 3200 K for 4.5 ps, cooled it to 1400 K in 9 ps and then to 100 K, and relaxed it. r²SCAN at 500 eV (PAW, Γ point, dipole correction) then relaxed it for up to 12 steps, towards 0.12 eV/Å. Atoms tagged 0 stayed where the potentials put them, and those tagged 2 moved as one body. The undoped stacks' and crystalline oxides' values were calculated beforehand in the DFT code, with the same PAW files. A threshold shift is the vacuum step of a blank, which is the same stack with a layer of HfO₂, less this stack's.", "check_against_measurements": "This method missed its check: for six elements, differences between mean shifts were 0.32 V off, where 0.25 was allowed and predicting no change gives 0.44. That supports a large change's direction, and not its size. The other quantities are unchecked. No measured shift was compared for Sn.", "limits": "There is no silicon channel, gate metal or fixed charge, and the layer was put at the interface by hand. The potentials have no explicit long-range electrostatics. PET-MAD's energies favour large dipoles more than r²SCAN's do, so it probably exaggerates differences between layers. The slab's free faces can set its gap. The melt's height is fixed by an assumed volume for each oxide, which the added thickness mostly repeats.", "note": "This is one small glass. Its step scatters from glass to glass by 0.6 to 1.2 V, depending on the layer, so only the mean of many is a prediction. A state's shares are as the DFT code divides it among the atoms, and another division would give other shares.", "zero_of_the_shifts": "The blank only adds HfO₂ to HfO₂, which should shift nothing, yet its vacuum step lies 0.26 ± 0.05 V from that of the stack with no layer, for an unknown cause. So the zero of these shifts is unsure by about that much, and those from the blank were mostly more negative than the measured ones. This layer's mean shift is negative from the blank and positive from the stack with no layer, so the calculation doesn't show which way it moves a threshold.", "threshold_shift_of_all_cells_V": {"mean": -0.218, "standard_error": 0.074, "cells": 124, "mean_from_the_stack_with_no_layer": 0.048}, "r2SCAN": {"vacuum_step_hafnia_less_silica_eV": -1.381, "slab_gap_eV": 2.47, "highest_filled_state_shares": {"O": 0.95, "Si": 0.0, "Hf": 0.04, "Sn": 0.01, "La": 0.0}, "lowest_empty_state_shares": {"O": 0.59, "Si": 0.03, "Hf": 0.03, "Sn": 0.35, "La": 0.0}, "threshold_shift_V": -0.007, "largest_force_left_eV_per_angstrom": 0.109, "dopants": {"La": {"effective_coordination_number": 3.72, "oxygen_bond_angstrom": 2.316, "share_of_its_oxygens_on_Si": 0.78, "share_of_its_oxygens_on_Hf": 0.11}, "Sn": {"effective_coordination_number": 4.46, "oxygen_bond_angstrom": 1.997, "share_of_its_oxygens_on_Si": 0.35, "share_of_its_oxygens_on_Hf": 0.61}}, "Si_O_Si_bridges": 39, "oxygens_on_one_Si": 18, "O_O_bonds": 0}, "structure_from_the_learned_potentials": {"cell_angstrom": [10.5, 10.5, 29.0], "elements": "O O O Si O O Si Si O O O O O O Si O O Si Si O O O Si O O Si Si Si Si O O O Si Si O O O O O O O O O Si O Si O O O O O O Si Si Si O Si O Si O Si O O Si O Si Si O O O O O O O Hf O O O Hf O O O Hf O O O O Hf Hf Hf O Hf Hf Hf O Hf Hf O Hf O Hf Hf O O O Hf Hf O O O O O Hf O O O Hf O O O Hf Hf O Hf O Hf Hf O O O O O O O O O Hf O O O O O O O O O Sn La O Sn O O O O O Sn O La Sn O O O Sn Sn O O O", "tags": "00101011101100111000011000001111010101111000110011001100011111110000110021212221121112122211212111211121221221111212221222212111111222112222121211111111111111111111111", "positions_angstrom": [[1.993, 1.491, 8.662], [4.124, 2.274, 7.265], [4.409, 10.142, 13.195], [9.264, 4.665, 5.74], [8.418, 9.039, 10.0], [5.684, 2.677, 5.233], [4.966, 9.435, 9.167], [7.777, 4.322, 16.952], [8.069, 1.044, 10.006], [8.797, 4.752, 7.295], [6.255, 8.106, 11.771], [0.623, 5.861, 9.627], [2.145, 7.383, 7.725], [10.11, 0.345, 8.417], [6.963, 5.144, 10.648], [0.252, 6.69, 12.262], [3.519, 3.474, 9.501], [0.971, 0.713, 7.654], [4.201, 2.12, 5.659], [4.209, 0.537, 5.297], [8.827, 8.846, 5.75], [6.012, 2.239, 11.408], [8.656, 10.348, 9.02], [0.707, 1.694, 6.371], [6.186, 9.282, 5.729], [2.077, 8.446, 6.492], [9.853, 7.606, 6.06], [4.667, 9.713, 6.118], [6.695, 0.881, 10.924], [2.218, 9.213, 12.014], [8.03, 4.395, 11.654], [6.692, 4.518, 9.163], [0.854, 7.152, 8.689], [10.084, 4.774, 15.042], [7.365, 2.613, 7.364], [5.65, 4.973, 11.643], [4.688, 10.034, 7.706], [3.621, 8.886, 9.834], [2.578, 6.744, 11.121], [1.039, 8.367, 9.79], [2.687, 1.354, 12.023], [10.065, 7.369, 7.686], [2.804, 2.816, 5.086], [7.881, 3.848, 8.282], [5.566, 0.116, 10.092], [8.391, 9.881, 13.184], [1.689, 9.894, 7.097], [1.978, 3.761, 7.363], [0.609, 5.235, 16.165], [7.68, 6.555, 10.352], [3.549, 8.567, 5.817], [7.71, 10.076, 7.753], [2.837, 10.488, 12.829], [1.167, 5.889, 11.184], [2.926, 2.761, 8.232], [8.186, 3.61, 5.067], [1.425, 3.113, 5.978], [6.054, 8.238, 9.173], [9.96, 7.343, 13.509], [8.866, 8.358, 12.825], [7.136, 8.055, 10.379], [9.585, 0.402, 13.424], [7.26, 10.462, 12.152], [2.397, 8.338, 10.697], [9.304, 6.249, 5.324], [7.235, 2.443, 5.742], [7.643, 9.903, 6.143], [7.726, 0.898, 5.451], [9.02, 3.388, 9.362], [6.594, 4.903, 15.977], [0.268, 4.088, 5.407], [0.856, 7.983, 5.508], [8.399, 4.858, 23.88], [9.494, 8.602, 20.318], [1.855, 3.105, 23.504], [1.778, 1.509, 19.417], [8.397, 1.359, 23.876], [0.383, 10.106, 22.119], [9.77, 8.356, 22.406], [4.53, 1.84, 19.951], [7.31, 1.454, 19.994], [0.381, 3.108, 22.117], [7.886, 9.905, 19.86], [2.403, 3.577, 17.895], [9.812, 1.241, 20.336], [3.106, 10.113, 21.921], [4.211, 7.864, 20.153], [1.855, 10.106, 23.506], [1.856, 6.605, 23.5], [7.106, 6.606, 23.508], [7.798, 1.416, 15.935], [0.792, 4.952, 18.183], [4.522, 8.358, 22.403], [0.632, 10.196, 19.54], [3.15, 8.358, 23.872], [1.274, 1.828, 17.406], [8.745, 6.616, 19.703], [2.362, 2.121, 15.772], [7.102, 3.105, 23.505], [7.111, 8.029, 19.628], [5.903, 1.738, 18.545], [9.357, 1.959, 14.775], [0.707, 1.357, 23.932], [7.35, 9.627, 14.462], [3.15, 4.855, 23.871], [9.769, 1.356, 22.405], [1.248, 9.558, 15.633], [5.958, 8.36, 23.933], [5.631, 3.105, 22.115], [5.512, 7.504, 15.018], [1.63, 8.682, 20.158], [4.837, 3.181, 13.863], [8.798, 2.908, 19.752], [3.108, 6.608, 21.917], [1.41, 10.218, 17.663], [5.634, 6.608, 22.118], [4.517, 1.355, 22.405], [0.708, 4.859, 23.93], [5.377, 6.843, 17.626], [8.357, 10.106, 21.922], [7.105, 10.106, 23.505], [9.767, 4.857, 22.405], [8.4, 8.356, 23.878], [3.663, 6.796, 16.461], [0.709, 8.354, 23.931], [2.99, 3.242, 19.812], [2.286, 6.881, 19.999], [8.908, 3.848, 15.851], [4.339, 4.899, 20.22], [0.162, 6.672, 18.95], [7.1, 5.369, 19.823], [8.356, 6.606, 21.922], [0.384, 6.606, 22.111], [5.957, 4.856, 23.93], [8.354, 5.741, 17.579], [7.467, 3.214, 18.102], [4.52, 4.856, 22.401], [5.956, 1.356, 23.931], [3.103, 3.102, 21.918], [3.148, 1.358, 23.881], [6.519, 10.363, 18.086], [8.353, 3.11, 21.921], [1.695, 4.823, 20.077], [5.636, 10.107, 22.112], [2.606, 6.358, 18.058], [9.312, 6.032, 14.304], [3.888, 3.312, 15.654], [3.5, 3.413, 11.656], [9.517, 4.742, 20.265], [6.938, 6.871, 16.362], [0.008, 3.56, 14.055], [2.01, 0.026, 14.192], [9.21, 10.216, 18.356], [10.262, 3.106, 18.186], [1.274, 4.347, 11.59], [5.573, 6.533, 19.682], [8.289, 8.238, 16.605], [9.806, 2.935, 11.296], [8.01, 10.168, 16.698], [5.001, 2.55, 17.029], [3.482, 5.191, 15.392], [8.074, 2.468, 13.316], [6.529, 3.523, 12.882], [5.743, 8.807, 13.524], [0.212, 8.204, 14.628], [10.465, 0.817, 16.019], [2.818, 8.407, 15.874]]}, "structure_after_r2SCAN": {"cell_angstrom": [10.5, 10.5, 29.0], "elements": "O O O Si O O Si Si O O O O O O Si O O Si Si O O O Si O O Si Si Si Si O O O Si Si O O O O O O O O O Si O Si O O O O O O Si Si Si O Si O Si O Si O O Si O Si Si O O O O O O O Hf O O O Hf O O O Hf O O O O Hf Hf Hf O Hf Hf Hf O Hf Hf O Hf O Hf Hf O O O Hf Hf O O O O O Hf O O O Hf O O O Hf Hf O Hf O Hf Hf O O O O O O O O O Hf O O O O O O O O O Sn La O Sn O O O O O Sn O La Sn O O O Sn Sn O O O", "tags": "00101011101100111000011000001111010101111000110011001100011111110000110021212221121112122211212111211121221221111212221222212111111222112222121211111111111111111111111", "positions_angstrom": [[1.993, 1.491, 8.662], [4.124, 2.274, 7.265], [4.564, 10.142, 13.007], [9.264, 4.665, 5.74], [8.483, 9.048, 9.981], [5.684, 2.677, 5.233], [5.022, 9.47, 9.17], [8.209, 4.444, 16.944], [8.131, 1.063, 9.985], [8.797, 4.752, 7.295], [6.413, 8.1, 11.762], [0.664, 5.874, 9.648], [2.145, 7.383, 7.725], [10.11, 0.345, 8.417], [7.076, 5.172, 10.642], [0.339, 6.742, 12.248], [3.503, 3.47, 9.518], [0.971, 0.713, 7.654], [4.201, 2.12, 5.659], [4.209, 0.537, 5.297], [8.827, 8.846, 5.75], [6.17, 2.254, 11.475], [8.67, 10.357, 9.005], [0.707, 1.694, 6.371], [6.186, 9.282, 5.729], [2.077, 8.446, 6.492], [9.853, 7.606, 6.06], [4.667, 9.713, 6.118], [6.8, 0.89, 10.94], [2.241, 9.313, 11.956], [8.191, 4.454, 11.615], [6.721, 4.511, 9.19], [0.854, 7.152, 8.689], [10.454, 4.852, 15.038], [7.365, 2.613, 7.364], [5.812, 4.99, 11.683], [4.688, 10.034, 7.706], [3.668, 8.945, 9.825], [2.65, 6.821, 11.098], [1.06, 8.389, 9.77], [2.9, 1.412, 11.886], [10.065, 7.369, 7.686], [2.804, 2.816, 5.086], [7.881, 3.848, 8.282], [5.662, 0.131, 10.104], [8.528, 9.955, 13.248], [1.689, 9.894, 7.097], [1.978, 3.761, 7.363], [1.038, 5.334, 16.092], [7.771, 6.57, 10.263], [3.549, 8.567, 5.817], [7.71, 10.076, 7.753], [2.998, 10.554, 12.709], [1.267, 5.939, 11.185], [2.926, 2.761, 8.232], [8.186, 3.61, 5.067], [1.425, 3.113, 5.978], [6.093, 8.256, 9.165], [10.178, 7.425, 13.556], [8.983, 8.402, 13.001], [7.209, 8.061, 10.335], [9.772, 0.404, 13.495], [7.43, 10.475, 12.146], [2.428, 8.403, 10.663], [9.304, 6.249, 5.324], [7.235, 2.443, 5.742], [7.643, 9.903, 6.143], [7.726, 0.898, 5.451], [9.051, 3.377, 9.319], [7.018, 4.969, 15.948], [0.268, 4.088, 5.407], [0.856, 7.983, 5.508], [9.002, 5.006, 23.78], [10.074, 8.771, 20.214], [2.458, 3.253, 23.404], [2.355, 1.641, 19.295], [9.0, 1.507, 23.776], [0.986, 10.255, 22.019], [10.373, 8.504, 22.306], [5.087, 1.948, 19.969], [7.878, 1.571, 19.935], [0.984, 3.256, 22.017], [8.416, 10.034, 19.802], [2.927, 3.736, 17.755], [10.389, 1.369, 20.228], [3.709, 10.261, 21.821], [4.791, 7.998, 20.048], [2.459, 10.254, 23.407], [2.459, 6.753, 23.4], [7.709, 6.754, 23.408], [8.192, 1.528, 15.967], [1.318, 5.091, 18.107], [5.125, 8.506, 22.303], [1.163, 10.285, 19.464], [3.753, 8.506, 23.773], [1.759, 1.924, 17.315], [9.299, 6.758, 19.618], [2.951, 2.116, 15.761], [7.705, 3.254, 23.405], [7.676, 8.157, 19.535], [6.432, 1.853, 18.546], [9.699, 2.046, 14.747], [1.31, 1.505, 23.833], [7.419, 9.824, 14.486], [3.753, 5.004, 23.771], [10.372, 1.504, 22.305], [1.617, 9.639, 15.563], [6.562, 8.508, 23.833], [6.235, 3.253, 22.015], [5.904, 7.504, 14.905], [2.203, 8.805, 20.086], [5.173, 3.236, 13.956], [9.363, 3.045, 19.674], [3.711, 6.756, 21.817], [1.85, 10.302, 17.578], [6.237, 6.756, 22.018], [5.12, 1.504, 22.305], [1.312, 5.007, 23.83], [5.899, 7.022, 17.51], [8.96, 10.255, 21.822], [7.708, 10.254, 23.405], [10.371, 5.005, 22.306], [9.003, 8.504, 23.778], [4.158, 6.988, 16.347], [1.312, 8.502, 23.831], [3.562, 3.366, 19.692], [2.872, 7.014, 19.912], [9.33, 3.91, 15.874], [4.919, 5.035, 20.104], [0.694, 6.829, 18.83], [7.662, 5.516, 19.768], [8.959, 6.754, 21.822], [0.987, 6.754, 22.011], [6.56, 5.004, 23.83], [8.803, 5.886, 17.49], [7.967, 3.35, 18.109], [5.124, 5.004, 22.301], [6.559, 1.504, 23.831], [3.706, 3.25, 21.818], [3.751, 1.506, 23.781], [6.924, 10.45, 18.079], [8.957, 3.258, 21.821], [2.274, 4.948, 19.974], [6.239, 10.256, 22.012], [3.143, 6.516, 17.964], [9.578, 6.116, 14.403], [4.31, 3.499, 15.774], [3.694, 3.485, 11.681], [10.1, 4.888, 20.155], [7.422, 6.942, 16.195], [0.351, 3.647, 14.034], [2.235, 0.173, 14.102], [9.647, 10.32, 18.239], [10.795, 3.247, 18.122], [1.44, 4.406, 11.588], [6.135, 6.667, 19.544], [8.722, 8.365, 16.374], [9.978, 2.988, 11.193], [8.35, 10.25, 16.667], [5.457, 2.844, 17.189], [3.908, 5.353, 15.359], [8.392, 2.546, 13.272], [6.79, 3.556, 12.903], [5.915, 8.883, 13.475], [0.586, 8.266, 14.568], [10.932, 1.003, 15.95], [3.262, 8.567, 15.696]]}, "run_times": ["melt and quench of 2 cells with the learned potential PET-MAD, 64 runs (167 atoms): 2,199 to 6,487 s each on 4 vCPUs (AMD EPYC, Intel Xeon).", "r²SCAN relaxation, 127 runs (167 atoms): 126 to 1,233 s each on 16 vCPUs (AMD EPYC, Intel Xeon).", "HSE06 single point, 4 runs (167 atoms): 661 to 1,401 s each on 16 vCPUs (AMD EPYC, Intel Xeon)."]}